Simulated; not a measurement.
{"material": "BePd on Si(111)", "family": "metallic compounds on silicon and germanium", "design": {"semiconductor": "Si", "face": "(111)", "contact": "BePd"}, "name": "BePd on Si(111)", "semiconductor": "Si", "semiconductor_face": "(111)", "contact": "BePd", "contact_structure": "relaxed from COD 9008808", "contact_space_group": "Pm-3m", "spin": "none, so any magnetic order is left out", "terminating_element": null, "segregated_element": null, "method": "Periodic cells of alternating semiconductor and contact, each with two interfaces and its own orientation of the contact, which takes the strain. The learned potential PET-MAD chose each cell's endings and arrangement. Our DFT code then relaxed all but the semiconductor's middle in r²SCAN (PAW, 480 eV). A barrier joins r²SCAN's Fermi level to the bulk's HSE06 band edges through the electrostatic potential in that middle, with spin–orbit coupling in the valence edge. It and the interface energy are means of the cell's two interfaces. The interface energy is against the bulk semiconductor and the strained contact, whose strain energy is the learned potential's, at the chemical potentials given, which are in the middle of any range that is left free, and against the pure element for any added atoms. That with no reservoir has each cell at the potentials that favour it least, of those that the two crystals allow. A relaxation has settled once its forces are under 0.12 eV/Å and the next step promises under 0.03 eV, or once they are under 0.35 eV/Å and two steps have gained under 0.03 eV.", "check_against_measurements": {"summary": "This method failed its comparison with measurements on such contacts. Against published barriers of 12 compound contacts on Si and Ge, half of them sputtered nitrides and most with one reading, it was 0.30 eV off (root mean square). The difference between two contacts was 0.36 eV off, which is worse than the 0.26 eV of predicting none, and had the right sign in only 7 of 18 pairs that differ by 0.2 eV or more. Three of the nitrides, including the worst miss, had an amorphous layer at the interface, which the calculation lacks, but it fails without them too. SiGe and interface energies are unchecked. So these values are this method's, and aren't known to be a real contact's.", "properties": {}}, "notes": ["every interface is clean and at 0 K; the search lets the outer 3 to 4 Å of each crystal mix, which for a reactive metal can take up most or all of the contact, as that may be only 11 Å thick", "the search is short and can miss the lowest arrangement, and the barriers have no image lowering or band bending", "the k-mesh is shifted to leave out the zone's centre, so states at a band's very edge aren't sampled; a negative barrier means that the Fermi level lies in the band, and its size is rough", "VASP supplied the band edges' small steps from the k-mesh to the true extrema, and the spin–orbit shift"], "electron_barrier_eV": 0.52, "hole_barrier_eV": 0.6, "hse06_band_gap_eV": 1.12, "interface_energy_J_per_m2": 0.38, "interface_energy_with_no_reservoir_J_per_m2": 1.16, "values_are": "means over the cells", "cells_without_a_result": 0, "barrier_standard_error_eV": 0.09, "barrier_standard_error_is": "from these cells' scatter", "chemical_potentials_against_the_elements_eV": {"Si": 0.0, "Be": -0.58, "Pd": -0.58}, "cells": [{"contact_face": "(100)", "contact_strains_percent": [0.5, -3.3], "area_angstrom2": 76.9, "formula": "Be40Pd54Si96", "electron_barrier_eV": 0.44, "hole_barrier_eV": 0.68, "interface_energy_J_per_m2": 0.46, "depth_of_the_deepest_atom_whose_bonding_differs_from_the_bulks_angstrom": 3.9, "k_mesh": [4, 4, 1], "largest_force_eV_per_angstrom": 0.06, "relaxation_settled": true, "thickest_mixed_layer_angstrom": 0.7, "contact_atoms": 94, "contact_atoms_over_3.6_angstrom_from_the_semiconductors": 58, "structure_from_the_learned_potential": {"lattice_angstrom": [[-7.693, 0.0, 0.0], [1.923, -9.993, 0.0], [-0.871, 2.593, 38.828]], "species": ["Pd", "Pd", "Pd", "Pd", "Pd", "Pd", "Pd", "Pd", "Pd", "Pd", "Be", "Be", "Be", "Be", "Be", "Be", "Be", "Be", "Be", "Be", "Pd", "Pd", "Pd", "Pd", "Pd", "Pd", "Pd", "Pd", "Pd", "Pd", "Si", "Si", "Si", "Si", "Si", "Si", "Pd", "Pd", "Si", "Si", "Si", "Si", "Si", "Si", "Si", "Si", "Si", "Si", "Si", "Si", "Si", "Si", "Si", "Si", "Si", "Si", "Si", "Si", "Si", "Si", "Si", "Si", "Si", "Si", "Si", "Si", "Si", "Si", "Si", "Si", "Si", "Si", "Si", "Si", "Si", "Si", "Si", "Si", "Si", "Si", "Si", "Si", "Si", "Si", "Si", "Si", "Si", "Si", "Si", "Si", "Si", "Si", "Si", "Si", "Si", "Si", "Si", "Si", "Si", "Si", "Si", "Si", "Si", "Si", "Si", "Si", "Si", "Si", "Si", "Si", "Si", "Si", "Si", "Si", "Si", "Si", "Si", "Si", "Si", "Si", "Si", "Si", "Pd", "Pd", "Si", "Si", "Si", "Si", "Si", "Si", "Pd", "Pd", "Pd", "Pd", "Pd", "Pd", "Pd", "Pd", "Pd", "Pd", "Be", "Be", "Be", "Be", "Be", "Be", "Be", "Be", "Be", "Be", "Pd", "Pd", "Pd", "Pd", "Pd", "Pd", "Pd", "Pd", "Pd", "Pd", "Be", "Be", "Be", "Be", "Be", "Be", "Be", "Be", "Be", "Be", "Pd", "Pd", "Pd", "Pd", "Pd", "Pd", "Pd", "Pd", "Pd", "Pd", "Be", "Be", "Be", "Be", "Be", "Be", "Be", "Be", "Be", "Be"], "cartesian_positions_angstrom": [[-2.473, -3.413, -15.032], [-6.319, -3.409, -15.032], [-0.534, -1.403, -14.998], [-4.381, -5.417, -15.006], [-0.536, -5.413, -14.994], [-4.382, -1.405, -14.981], [1.4, -7.408, -14.942], [-4.363, -9.406, -14.932], [-0.523, -9.399, -14.933], [-2.442, -7.406, -14.929], [-0.576, -3.41, -13.645], [-4.434, -3.405, -13.642], [1.416, -9.385, -13.538], [-4.351, -7.429, -13.539], [-2.408, -9.406, -13.522], [-0.496, -7.398, -13.524], [-6.324, -5.426, -13.513], [-2.49, -1.379, -13.504], [-2.448, -5.429, -13.508], [-6.29, -1.404, -13.501], [-2.506, -3.406, -12.224], [-6.344, -3.419, -12.206], [-0.574, -1.421, -12.173], [-4.412, -5.399, -12.161], [-0.526, -5.364, -12.079], [-4.372, -1.456, -12.05], [-4.322, -9.41, -11.999], [-6.261, -7.43, -11.964], [-2.412, -7.412, -11.967], [-0.499, -9.378, -11.939], [-0.73, -3.338, -10.586], [-4.541, -3.482, -10.575], [1.481, -9.608, -10.549], [-4.308, -7.19, -10.532], [-0.465, -7.164, -10.521], [-2.396, -9.63, -10.5], [-2.61, -5.077, -9.967], [-6.567, -1.763, -9.958], [-5.555, -3.358, -8.336], [-1.804, -3.359, -8.317], [-3.923, -6.697, -8.27], [1.891, -9.977, -8.263], [-0.047, -6.761, -8.244], [-1.992, -9.973, -8.221], [0.126, -2.252, -7.54], [-1.931, -5.588, -7.496], [-5.817, -5.563, -7.504], [-3.722, -2.216, -7.461], [-3.891, -8.884, -7.418], [-0.045, -8.932, -7.417], [0.0, -2.221, -5.104], [0.0, -8.883, -5.104], [-3.846, -2.221, -5.104], [-3.846, -8.883, -5.104], [-5.77, -5.552, -5.104], [-1.923, -5.552, -5.104], [-5.77, -1.11, -4.318], [-5.77, -7.773, -4.318], [-1.923, -1.11, -4.318], [-1.923, -7.773, -4.318], [-3.846, -4.442, -4.318], [0.0, -4.442, -4.318], [-5.77, -1.11, -1.963], [-5.77, -7.773, -1.963], [-1.923, -1.11, -1.963], [-1.923, -7.773, -1.963], [-3.846, -4.442, -1.963], [0.0, -4.442, -1.963], [-3.846, 0.0, -1.178], [-3.846, -6.662, -1.178], [0.0, 0.0, -1.178], [0.0, -6.662, -1.178], [-1.923, -3.331, -1.178], [-5.77, -3.331, -1.178], [-3.846, 0.0, 1.178], [-3.846, -6.662, 1.178], [0.0, 0.0, 1.178], [0.0, -6.662, 1.178], [-1.923, -3.331, 1.178], [-5.77, -3.331, 1.178], [0.0, -8.883, 1.963], [-1.923, -5.552, 1.963], [-3.846, -8.883, 1.963], [-5.77, -5.552, 1.963], [0.0, -2.221, 1.963], [-3.846, -2.221, 1.963], [0.0, -8.883, 4.318], [-1.923, -5.552, 4.318], [-3.846, -8.883, 4.318], [-5.77, -5.552, 4.318], [0.0, -2.221, 4.318], [-3.846, -2.221, 4.318], [-5.77, -7.773, 5.104], [0.0, -4.442, 5.104], [-1.923, -7.773, 5.104], [-3.846, -4.442, 5.104], [-5.77, -1.11, 5.104], [-1.923, -1.11, 5.104], [0.018, -4.466, 7.449], [-3.834, -4.452, 7.448], [-5.828, -1.093, 7.455], [-1.963, -1.102, 7.461], [-1.903, -7.777, 7.474], [-5.758, -7.783, 7.488], [-1.9, -3.337, 8.182], [-5.759, -3.32, 8.18], [-3.908, -0.009, 8.247], [-3.818, -6.665, 8.261], [0.025, -6.673, 8.296], [-0.062, -0.004, 8.309], [-5.724, -3.284, 10.507], [-1.877, -3.323, 10.51], [-3.992, -0.014, 10.603], [-3.839, -6.621, 10.645], [0.046, -6.648, 10.679], [1.782, -9.966, 10.73], [-3.781, -2.254, 11.34], [-5.722, -5.439, 11.378], [0.037, -2.26, 11.391], [-1.854, -5.499, 11.406], [-3.971, -8.849, 11.461], [-0.243, -8.858, 11.488], [-1.142, -0.464, 13.096], [-3.184, -7.148, 13.112], [-3.39, -2.592, 13.625], [-5.32, -5.043, 13.656], [-1.472, -5.025, 13.669], [0.431, -2.625, 13.677], [-1.252, -8.743, 13.717], [-5.061, -8.875, 13.734], [-5.283, -2.842, 15.077], [-3.372, -4.806, 15.1], [0.477, -4.791, 15.107], [-1.462, -2.812, 15.127], [-3.335, -0.773, 15.188], [-5.26, -6.85, 15.216], [-1.376, -6.82, 15.297], [-7.135, -0.81, 15.306], [0.559, -8.8, 15.343], [-3.28, -8.818, 15.364], [-1.416, -0.822, 16.635], [-3.337, -6.79, 16.641], [-5.217, -0.847, 16.64], [0.54, -6.793, 16.648], [-3.372, -2.814, 16.655], [-5.285, -4.82, 16.66], [0.495, -2.835, 16.67], [-1.432, -4.788, 16.672], [-1.349, -8.815, 16.776], [-5.206, -8.809, 16.775], [-3.34, -4.815, 18.065], [-5.259, -2.82, 18.068], [-1.419, -2.813, 18.065], [0.51, -4.813, 18.078], [-3.323, -0.822, 18.116], [-5.246, -6.808, 18.13], [-1.402, -6.804, 18.141], [-7.172, -0.824, 18.133], [0.537, -8.812, 18.168], [-3.31, -8.808, 18.168], [0.524, -6.799, 19.556], [0.509, -2.829, 19.53], [-1.413, -4.803, 19.535], [-3.323, -6.798, 19.554], [-5.235, -8.808, 19.57], [-1.404, -0.824, 19.543], [-3.336, -2.829, 19.529], [-5.254, -4.809, 19.537], [-1.391, -8.806, 19.569], [-5.251, -0.828, 19.541], [-1.4, -6.804, 21.002], [-1.408, -2.821, 20.96], [-3.326, -4.813, 20.981], [-5.246, -6.806, 21.002], [0.522, -8.806, 20.994], [-3.331, -0.82, 20.966], [-5.253, -2.823, 20.96], [0.52, -4.813, 20.981], [-3.323, -8.807, 20.996], [-7.176, -0.822, 20.969], [0.532, -6.798, 22.43], [0.516, -2.827, 22.404], [-1.398, -4.818, 22.422], [-3.317, -6.797, 22.43], [-5.249, -8.802, 22.417], [-1.418, -0.82, 22.39], [-3.33, -2.828, 22.407], [-5.24, -4.823, 22.424], [-1.402, -8.798, 22.419], [-5.262, -0.821, 22.391]]}, "structure_relaxed_in_r2scan": {"lattice_angstrom": [[-7.693, 0.0, 0.0], [1.923, -9.993, 0.0], [-0.883, 2.601, 38.812]], "species": ["Pd", "Pd", "Pd", "Pd", "Pd", "Pd", "Pd", "Pd", "Pd", "Pd", "Be", "Be", "Be", "Be", "Be", "Be", "Be", "Be", "Be", "Be", "Pd", "Pd", "Pd", "Pd", "Pd", "Pd", "Pd", "Pd", "Pd", "Pd", "Si", "Si", "Si", "Si", "Si", "Si", "Pd", "Pd", "Si", "Si", "Si", "Si", "Si", "Si", "Si", "Si", "Si", "Si", "Si", "Si", "Si", "Si", "Si", "Si", "Si", "Si", "Si", "Si", "Si", "Si", "Si", "Si", "Si", "Si", "Si", "Si", "Si", "Si", "Si", "Si", "Si", "Si", "Si", "Si", "Si", "Si", "Si", "Si", "Si", "Si", "Si", "Si", "Si", "Si", "Si", "Si", "Si", "Si", "Si", "Si", "Si", "Si", "Si", "Si", "Si", "Si", "Si", "Si", "Si", "Si", "Si", "Si", "Si", "Si", "Si", "Si", "Si", "Si", "Si", "Si", "Si", "Si", "Si", "Si", "Si", "Si", "Si", "Si", "Si", "Si", "Si", "Si", "Pd", "Pd", "Si", "Si", "Si", "Si", "Si", "Si", "Pd", "Pd", "Pd", "Pd", "Pd", "Pd", "Pd", "Pd", "Pd", "Pd", "Be", "Be", "Be", "Be", "Be", "Be", "Be", "Be", "Be", "Be", "Pd", "Pd", "Pd", "Pd", "Pd", "Pd", "Pd", "Pd", "Pd", "Pd", "Be", "Be", "Be", "Be", "Be", "Be", "Be", "Be", "Be", "Be", "Pd", "Pd", "Pd", "Pd", "Pd", "Pd", "Pd", "Pd", "Pd", "Pd", "Be", "Be", "Be", "Be", "Be", "Be", "Be", "Be", "Be", "Be"], "cartesian_positions_angstrom": [[-2.468, -3.414, -15.048], [-6.317, -3.412, -15.042], [-0.519, -1.406, -14.994], [-4.37, -5.412, -15.007], [-0.527, -5.411, -14.99], [-4.366, -1.407, -14.977], [1.411, -7.411, -14.941], [-4.356, -9.401, -14.919], [-0.516, -9.398, -14.925], [-2.437, -7.415, -14.925], [-0.582, -3.406, -13.64], [-4.441, -3.401, -13.645], [1.422, -9.385, -13.535], [-4.339, -7.424, -13.54], [-2.406, -9.41, -13.52], [-0.487, -7.4, -13.534], [-6.304, -5.426, -13.521], [-2.465, -1.383, -13.509], [-2.434, -5.444, -13.525], [-6.264, -1.391, -13.512], [-2.5, -3.407, -12.248], [-6.334, -3.417, -12.221], [-0.542, -1.41, -12.18], [-4.382, -5.402, -12.17], [-0.521, -5.366, -12.098], [-4.369, -1.461, -12.068], [-4.306, -9.396, -11.955], [-6.243, -7.422, -11.99], [-2.393, -7.41, -11.941], [-0.48, -9.369, -11.94], [-0.735, -3.346, -10.618], [-4.538, -3.489, -10.59], [1.479, -9.61, -10.544], [-4.314, -7.19, -10.544], [-0.432, -7.17, -10.534], [-2.372, -9.648, -10.51], [-2.598, -5.049, -9.971], [-6.58, -1.815, -9.944], [-5.564, -3.378, -8.343], [-1.817, -3.364, -8.314], [-3.931, -6.72, -8.274], [1.857, -9.984, -8.252], [-0.062, -6.762, -8.248], [-2.01, -9.986, -8.218], [0.105, -2.269, -7.536], [-1.948, -5.588, -7.493], [-5.82, -5.58, -7.508], [-3.738, -2.234, -7.465], [-3.914, -8.899, -7.419], [-0.066, -8.932, -7.411], [0.0, -2.221, -5.104], [0.0, -8.883, -5.104], [-3.846, -2.221, -5.104], [-3.846, -8.883, -5.104], [-5.77, -5.552, -5.104], [-1.923, -5.552, -5.104], [-5.77, -1.11, -4.318], [-5.77, -7.773, -4.318], [-1.923, -1.11, -4.318], [-1.923, -7.773, -4.318], [-3.846, -4.442, -4.318], [0.0, -4.442, -4.318], [-5.77, -1.11, -1.963], [-5.77, -7.773, -1.963], [-1.923, -1.11, -1.963], [-1.923, -7.773, -1.963], [-3.846, -4.442, -1.963], [0.0, -4.442, -1.963], [-3.846, 0.0, -1.178], [-3.846, -6.662, -1.178], [0.0, 0.0, -1.178], [0.0, -6.662, -1.178], [-1.923, -3.331, -1.178], [-5.77, -3.331, -1.178], [-3.846, 0.0, 1.178], [-3.846, -6.662, 1.178], [0.0, 0.0, 1.178], [0.0, -6.662, 1.178], [-1.923, -3.331, 1.178], [-5.77, -3.331, 1.178], [0.0, -8.883, 1.963], [-1.923, -5.552, 1.963], [-3.846, -8.883, 1.963], [-5.77, -5.552, 1.963], [0.0, -2.221, 1.963], [-3.846, -2.221, 1.963], [0.0, -8.883, 4.318], [-1.923, -5.552, 4.318], [-3.846, -8.883, 4.318], [-5.77, -5.552, 4.318], [0.0, -2.221, 4.318], [-3.846, -2.221, 4.318], [-5.77, -7.773, 5.104], [0.0, -4.442, 5.104], [-1.923, -7.773, 5.104], [-3.846, -4.442, 5.104], [-5.77, -1.11, 5.104], [-1.923, -1.11, 5.104], [0.025, -4.466, 7.45], [-3.824, -4.455, 7.446], [-5.825, -1.095, 7.454], [-1.96, -1.105, 7.457], [-1.899, -7.778, 7.481], [-5.752, -7.786, 7.492], [-1.893, -3.335, 8.181], [-5.746, -3.323, 8.172], [-3.904, -0.014, 8.252], [-3.814, -6.664, 8.271], [0.032, -6.672, 8.304], [-0.064, -0.012, 8.31], [-5.699, -3.286, 10.497], [-1.852, -3.316, 10.513], [-3.971, 0.001, 10.612], [-3.816, -6.625, 10.651], [0.054, -6.635, 10.691], [1.805, -9.958, 10.724], [-3.758, -2.246, 11.338], [-5.701, -5.439, 11.387], [0.074, -2.258, 11.379], [-1.84, -5.478, 11.416], [-3.959, -8.853, 11.464], [-0.232, -8.84, 11.502], [-1.123, -0.42, 13.079], [-3.191, -7.167, 13.114], [-3.404, -2.578, 13.637], [-5.341, -5.033, 13.674], [-1.467, -5.015, 13.685], [0.441, -2.623, 13.674], [-1.252, -8.731, 13.738], [-5.048, -8.873, 13.764], [-5.294, -2.849, 15.077], [-3.384, -4.81, 15.091], [0.465, -4.796, 15.132], [-1.471, -2.82, 15.088], [-3.334, -0.77, 15.203], [-5.26, -6.849, 15.233], [-1.398, -6.814, 15.305], [-7.16, -0.82, 15.314], [0.555, -8.804, 15.356], [-3.279, -8.814, 15.388], [-1.437, -0.836, 16.648], [-3.346, -6.776, 16.663], [-5.238, -0.844, 16.646], [0.525, -6.796, 16.658], [-3.369, -2.811, 16.659], [-5.291, -4.819, 16.674], [0.494, -2.836, 16.671], [-1.437, -4.794, 16.68], [-1.337, -8.819, 16.781], [-5.197, -8.814, 16.776], [-3.34, -4.806, 18.065], [-5.261, -2.823, 18.063], [-1.42, -2.82, 18.057], [0.505, -4.81, 18.079], [-3.335, -0.821, 18.114], [-5.251, -6.81, 18.128], [-1.408, -6.81, 18.144], [-7.182, -0.822, 18.13], [0.539, -8.81, 18.18], [-3.31, -8.807, 18.186], [0.514, -6.797, 19.555], [0.51, -2.837, 19.515], [-1.416, -4.799, 19.525], [-3.333, -6.796, 19.558], [-5.224, -8.805, 19.574], [-1.422, -0.822, 19.538], [-3.331, -2.836, 19.513], [-5.257, -4.806, 19.527], [-1.379, -8.803, 19.572], [-5.269, -0.824, 19.533], [-1.406, -6.802, 21.001], [-1.408, -2.819, 20.953], [-3.329, -4.811, 20.976], [-5.25, -6.803, 20.998], [0.525, -8.801, 20.998], [-3.335, -0.819, 20.948], [-5.253, -2.82, 20.949], [0.517, -4.811, 20.975], [-3.323, -8.803, 21.003], [-7.184, -0.822, 20.952], [0.524, -6.784, 22.435], [0.52, -2.825, 22.396], [-1.402, -4.815, 22.425], [-3.327, -6.786, 22.437], [-5.237, -8.799, 22.412], [-1.435, -0.816, 22.376], [-3.327, -2.827, 22.394], [-5.243, -4.822, 22.426], [-1.391, -8.797, 22.417], [-5.28, -0.819, 22.379]]}}, {"contact_face": "(100)", "contact_strains_percent": [6.6, -3.3], "area_angstrom2": 89.7, "formula": "Be44Pd57Si112", "electron_barrier_eV": 0.55, "hole_barrier_eV": 0.57, "interface_energy_J_per_m2": 0.41, "depth_of_the_deepest_atom_whose_bonding_differs_from_the_bulks_angstrom": 4.0, "k_mesh": [4, 2, 1], "largest_force_eV_per_angstrom": 0.055, "relaxation_settled": true, "thickest_mixed_layer_angstrom": 1.2, "contact_atoms": 101, "contact_atoms_over_3.6_angstrom_from_the_semiconductors": 56, "structure_from_the_learned_potential": {"lattice_angstrom": [[0.0, 6.662, 0.0], [-13.463, -3.331, 0.0], [0.964, 0.134, 37.932]], "species": ["Pd", "Pd", "Pd", "Pd", "Pd", "Pd", "Pd", "Pd", "Pd", "Pd", "Pd", "Be", "Be", "Be", "Be", "Be", "Be", "Be", "Be", "Be", "Be", "Be", "Pd", "Pd", "Pd", "Pd", "Pd", "Pd", "Pd", "Pd", "Pd", "Pd", "Si", "Si", "Si", "Si", "Si", "Si", "Si", "Pd", "Pd", "Si", "Si", "Si", "Si", "Si", "Si", "Si", "Si", "Si", "Si", "Si", "Si", "Si", "Si", "Si", "Si", "Si", "Si", "Si", "Si", "Si", "Si", "Si", "Si", "Si", "Si", "Si", "Si", "Si", "Si", "Si", "Si", "Si", "Si", "Si", "Si", "Si", "Si", "Si", "Si", "Si", "Si", "Si", "Si", "Si", "Si", "Si", "Si", "Si", "Si", "Si", "Si", "Si", "Si", "Si", "Si", "Si", "Si", "Si", "Si", "Si", "Si", "Si", "Si", "Si", "Si", "Si", "Si", "Si", "Si", "Si", "Si", "Si", "Si", "Si", "Si", "Si", "Si", "Si", "Si", "Si", "Si", "Si", "Si", "Si", "Si", "Si", "Si", "Si", "Si", "Si", "Si", "Si", "Si", "Si", "Si", "Si", "Si", "Pd", "Pd", "Si", "Si", "Si", "Si", "Si", "Si", "Si", "Pd", "Pd", "Pd", "Pd", "Pd", "Pd", "Pd", "Pd", "Pd", "Pd", "Be", "Be", "Be", "Be", "Be", "Be", "Be", "Be", "Be", "Be", "Be", "Pd", "Pd", "Pd", "Pd", "Pd", "Pd", "Pd", "Pd", "Pd", "Pd", "Pd", "Be", "Be", "Be", "Be", "Be", "Be", "Be", "Be", "Be", "Be", "Be", "Pd", "Pd", "Pd", "Pd", "Pd", "Pd", "Pd", "Pd", "Pd", "Pd", "Pd", "Be", "Be", "Be", "Be", "Be", "Be", "Be", "Be", "Be", "Be", "Be"], "cartesian_positions_angstrom": [[-0.671, 0.642, -14.762], [-11.63, -1.58, -14.692], [-3.105, -0.567, -14.697], [-5.613, 5.015, -14.643], [-4.368, 2.237, -14.608], [-12.841, 1.161, -14.602], [-6.846, 1.057, -14.583], [-10.395, 2.363, -14.563], [-8.015, 3.705, -14.532], [-9.24, -0.272, -14.549], [-1.882, 3.375, -14.475], [-1.128, 5.468, -13.511], [-2.589, 1.258, -13.459], [-12.369, 3.205, -13.45], [-13.452, -0.937, -13.428], [-3.798, 4.286, -13.423], [-4.874, 0.298, -13.384], [-6.028, 3.158, -13.235], [-11.212, 0.224, -13.207], [-7.37, -0.847, -13.172], [-9.954, 4.205, -13.158], [-8.663, 1.673, -12.864], [-5.402, 5.289, -11.826], [-11.088, 2.178, -11.841], [-6.331, 1.258, -11.82], [-2.493, 5.452, -11.811], [-9.518, -0.606, -11.756], [-3.805, 2.553, -11.804], [-7.783, 3.87, -11.755], [-13.468, 0.725, -11.808], [-11.952, -1.841, -11.731], [-1.256, 1.378, -11.721], [-13.356, 2.952, -10.814], [-3.977, 0.367, -10.779], [-7.42, -0.513, -10.628], [-9.904, 3.86, -10.621], [-1.876, 3.379, -10.578], [-5.878, 3.175, -10.524], [-11.426, 0.221, -10.528], [-8.803, 1.622, -10.185], [-3.921, 4.439, -9.68], [-13.452, 3.272, -8.396], [-3.852, 0.062, -8.365], [-7.65, -0.007, -8.318], [-9.624, 3.378, -8.308], [-1.903, 3.317, -8.218], [-11.551, -0.003, -8.212], [-5.797, 3.329, -8.18], [-9.602, 1.118, -7.528], [-1.895, 1.067, -7.51], [-11.582, -2.248, -7.488], [0.004, 4.454, -7.45], [-5.756, 1.096, -7.456], [-7.721, 4.462, -7.45], [-3.833, 4.475, -7.38], [-7.693, 4.442, -5.104], [-3.846, 4.442, -5.104], [-5.77, 1.11, -5.104], [0.0, 4.442, -5.104], [-1.923, 1.11, -5.104], [-9.616, 1.11, -5.104], [-11.539, -2.221, -5.104], [-5.77, -1.11, -4.318], [-1.923, 5.552, -4.318], [-3.846, 2.221, -4.318], [-11.539, 2.221, -4.318], [0.0, 2.221, -4.318], [-7.693, 2.221, -4.318], [-9.616, -1.11, -4.318], [-5.77, -1.11, -1.963], [-1.923, 5.552, -1.963], [-3.846, 2.221, -1.963], [-11.539, 2.221, -1.963], [0.0, 2.221, -1.963], [-7.693, 2.221, -1.963], [-9.616, -1.11, -1.963], [-3.846, 0.0, -1.178], [0.0, 6.662, -1.178], [-1.923, 3.331, -1.178], [-9.616, 3.331, -1.178], [-11.539, 0.0, -1.178], [-5.77, 3.331, -1.178], [-7.693, 0.0, -1.178], [-3.846, 0.0, 1.178], [0.0, 6.662, 1.178], [-1.923, 3.331, 1.178], [-9.616, 3.331, 1.178], [-11.539, 0.0, 1.178], [-5.77, 3.331, 1.178], [-7.693, 0.0, 1.178], [-1.923, 1.11, 1.963], [-11.539, -2.221, 1.963], [0.0, 4.442, 1.963], [-7.693, 4.442, 1.963], [-9.616, 1.11, 1.963], [-3.846, 4.442, 1.963], [-5.77, 1.11, 1.963], [-1.923, 1.11, 4.318], [-11.539, -2.221, 4.318], [0.0, 4.442, 4.318], [-7.693, 4.442, 4.318], [-9.616, 1.11, 4.318], [-3.846, 4.442, 4.318], [-5.77, 1.11, 4.318], [0.0, 2.221, 5.104], [-9.616, -1.11, 5.104], [-11.539, 2.221, 5.104], [-5.77, -1.11, 5.104], [-7.693, 2.221, 5.104], [-1.923, 5.552, 5.104], [-3.846, 2.221, 5.104], [-1.902, 5.543, 7.439], [-5.8, -1.131, 7.446], [-13.471, -1.113, 7.461], [-3.866, 2.242, 7.466], [-7.696, 2.23, 7.471], [-9.64, -1.105, 7.473], [-11.523, 2.205, 7.478], [-3.854, -0.018, 8.13], [-13.447, 3.323, 8.232], [-1.931, 3.334, 8.238], [-7.706, -0.001, 8.235], [-9.608, 3.344, 8.279], [-11.569, -0.013, 8.306], [-5.788, 3.339, 8.308], [-3.863, -0.03, 10.442], [-13.443, 3.311, 10.576], [-1.945, 3.351, 10.583], [-7.702, -0.012, 10.583], [-9.578, 3.367, 10.649], [-5.806, 3.378, 10.693], [-11.563, -0.006, 10.714], [-1.913, 1.113, 11.287], [-5.784, 1.112, 11.34], [-9.603, 1.12, 11.355], [-11.548, -2.274, 11.456], [-0.064, 4.458, 11.458], [-3.839, 4.402, 11.483], [-7.713, 4.512, 11.552], [-3.784, 0.008, 12.772], [-12.4, -0.513, 13.322], [-1.821, 1.278, 13.633], [-9.717, 0.918, 13.668], [-5.819, 1.05, 13.698], [-0.288, 4.97, 13.762], [-11.267, -2.746, 13.761], [-3.687, 4.079, 13.89], [-7.797, -1.838, 13.961], [-5.222, -1.042, 14.905], [-9.224, 2.972, 14.887], [-6.46, 3.039, 14.862], [-3.901, 1.889, 14.92], [-13.389, -2.757, 14.89], [-11.648, 1.712, 14.893], [-7.688, 0.39, 14.951], [-1.403, 3.207, 14.939], [-10.084, -1.044, 14.96], [-2.316, 5.85, 14.954], [-12.503, -0.553, 15.987], [-11.224, 3.582, 16.289], [-0.343, 5.3, 16.3], [-9.954, 0.891, 16.352], [-1.674, 1.305, 16.361], [-2.825, 4.177, 16.522], [-3.927, 0.164, 16.539], [-5.105, 3.211, 16.571], [-8.796, -2.057, 16.578], [-7.724, 2.055, 16.57], [-6.555, -0.997, 16.644], [-5.821, 1.102, 17.615], [-11.93, 1.406, 17.686], [-13.15, -2.572, 17.664], [-10.768, -1.229, 17.693], [-0.857, 3.403, 17.707], [-3.334, 2.224, 17.728], [-8.314, -0.034, 17.748], [-2.095, -0.543, 17.774], [-4.597, 5.028, 17.83], [-9.538, 2.716, 17.823], [-7.033, 3.824, 17.889], [-1.52, 1.491, 19.127], [-0.26, 5.426, 19.109], [-12.544, -0.589, 19.119], [-3.98, 0.35, 19.15], [-2.734, 4.193, 19.142], [-6.449, -0.793, 19.162], [-5.172, 3.011, 19.157], [-8.897, -2.005, 19.153], [-7.656, 1.828, 19.162], [-11.377, 3.396, 19.115], [-10.127, 0.661, 19.152], [-2.128, -0.47, 20.508], [-0.91, 3.48, 20.541], [-13.168, -2.555, 20.456], [-4.612, 5.067, 20.557], [-3.37, 2.299, 20.528], [-7.036, 3.82, 20.605], [-5.829, 1.117, 20.522], [-9.489, 2.612, 20.565], [-8.276, -0.114, 20.556], [-11.928, 1.38, 20.513], [-10.715, -1.346, 20.499], [-1.569, 1.586, 21.9], [-0.286, 5.388, 21.903], [-12.548, -0.557, 21.903], [-4.0, 0.401, 21.914], [-2.76, 4.247, 21.907], [-6.482, -0.83, 21.948], [-5.22, 3.108, 21.932], [-8.828, -2.132, 21.945], [-7.659, 1.854, 21.939], [-11.306, 3.268, 21.909], [-10.076, 0.607, 21.906]]}, "structure_relaxed_in_r2scan": {"lattice_angstrom": [[0.0, 6.662, 0.0], [-13.463, -3.331, 0.0], [0.995, 0.146, 37.916]], "species": ["Pd", "Pd", "Pd", "Pd", "Pd", "Pd", "Pd", "Pd", "Pd", "Pd", "Pd", "Be", "Be", "Be", "Be", "Be", "Be", "Be", "Be", "Be", "Be", "Be", "Pd", "Pd", "Pd", "Pd", "Pd", "Pd", "Pd", "Pd", "Pd", "Pd", "Si", "Si", "Si", "Si", "Si", "Si", "Si", "Pd", "Pd", "Si", "Si", "Si", "Si", "Si", "Si", "Si", "Si", "Si", "Si", "Si", "Si", "Si", "Si", "Si", "Si", "Si", "Si", "Si", "Si", "Si", "Si", "Si", "Si", "Si", "Si", "Si", "Si", "Si", "Si", "Si", "Si", "Si", "Si", "Si", "Si", "Si", "Si", "Si", "Si", "Si", "Si", "Si", "Si", "Si", "Si", "Si", "Si", "Si", "Si", "Si", "Si", "Si", "Si", "Si", "Si", "Si", "Si", "Si", "Si", "Si", "Si", "Si", "Si", "Si", "Si", "Si", "Si", "Si", "Si", "Si", "Si", "Si", "Si", "Si", "Si", "Si", "Si", "Si", "Si", "Si", "Si", "Si", "Si", "Si", "Si", "Si", "Si", "Si", "Si", "Si", "Si", "Si", "Si", "Si", "Si", "Si", "Si", "Pd", "Pd", "Si", "Si", "Si", "Si", "Si", "Si", "Si", "Pd", "Pd", "Pd", "Pd", "Pd", "Pd", "Pd", "Pd", "Pd", "Pd", "Be", "Be", "Be", "Be", "Be", "Be", "Be", "Be", "Be", "Be", "Be", "Pd", "Pd", "Pd", "Pd", "Pd", "Pd", "Pd", "Pd", "Pd", "Pd", "Pd", "Be", "Be", "Be", "Be", "Be", "Be", "Be", "Be", "Be", "Be", "Be", "Pd", "Pd", "Pd", "Pd", "Pd", "Pd", "Pd", "Pd", "Pd", "Pd", "Pd", "Be", "Be", "Be", "Be", "Be", "Be", "Be", "Be", "Be", "Be", "Be"], "cartesian_positions_angstrom": [[-0.695, 0.643, -14.746], [-11.643, -1.604, -14.678], [-3.132, -0.576, -14.707], [-5.644, 5.022, -14.653], [-4.425, 2.249, -14.608], [-12.85, 1.143, -14.61], [-6.886, 1.053, -14.575], [-10.398, 2.341, -14.56], [-8.019, 3.69, -14.534], [-9.259, -0.297, -14.54], [-1.908, 3.366, -14.428], [-1.135, 5.476, -13.506], [-2.646, 1.25, -13.466], [-12.393, 3.183, -13.416], [-13.446, -0.942, -13.425], [-3.846, 4.283, -13.434], [-4.892, 0.29, -13.386], [-6.018, 3.2, -13.156], [-11.266, 0.186, -13.147], [-7.374, -0.799, -13.107], [-9.963, 4.178, -13.107], [-8.669, 1.668, -12.788], [-5.404, 5.296, -11.818], [-11.088, 2.145, -11.825], [-6.277, 1.27, -11.809], [-2.512, 5.389, -11.825], [-9.54, -0.603, -11.732], [-3.788, 2.582, -11.816], [-7.784, 3.916, -11.742], [-13.491, 0.725, -11.812], [-11.951, -1.868, -11.72], [-1.278, 1.358, -11.748], [-13.349, 2.952, -10.795], [-3.95, 0.381, -10.806], [-7.424, -0.468, -10.643], [-9.912, 3.837, -10.627], [-1.873, 3.347, -10.562], [-5.876, 3.197, -10.524], [-11.476, 0.195, -10.518], [-8.758, 1.643, -10.175], [-3.925, 4.443, -9.651], [-13.456, 3.265, -8.397], [-3.846, 0.079, -8.38], [-7.649, 0.006, -8.317], [-9.628, 3.378, -8.305], [-1.906, 3.317, -8.204], [-11.564, -0.008, -8.204], [-5.798, 3.332, -8.167], [-9.618, 1.113, -7.527], [-1.897, 1.067, -7.516], [-11.586, -2.255, -7.487], [-0.004, 4.453, -7.444], [-5.751, 1.098, -7.461], [-7.722, 4.466, -7.458], [-3.84, 4.484, -7.37], [-7.693, 4.442, -5.104], [-3.846, 4.442, -5.104], [-5.77, 1.11, -5.104], [0.0, 4.442, -5.104], [-1.923, 1.11, -5.104], [-9.616, 1.11, -5.104], [-11.539, -2.221, -5.104], [-5.77, -1.11, -4.318], [-1.923, 5.552, -4.318], [-3.846, 2.221, -4.318], [-11.539, 2.221, -4.318], [0.0, 2.221, -4.318], [-7.693, 2.221, -4.318], [-9.616, -1.11, -4.318], [-5.77, -1.11, -1.963], [-1.923, 5.552, -1.963], [-3.846, 2.221, -1.963], [-11.539, 2.221, -1.963], [0.0, 2.221, -1.963], [-7.693, 2.221, -1.963], [-9.616, -1.11, -1.963], [-3.846, 0.0, -1.178], [0.0, 6.662, -1.178], [-1.923, 3.331, -1.178], [-9.616, 3.331, -1.178], [-11.539, 0.0, -1.178], [-5.77, 3.331, -1.178], [-7.693, 0.0, -1.178], [-3.846, 0.0, 1.178], [0.0, 6.662, 1.178], [-1.923, 3.331, 1.178], [-9.616, 3.331, 1.178], [-11.539, 0.0, 1.178], [-5.77, 3.331, 1.178], [-7.693, 0.0, 1.178], [-1.923, 1.11, 1.963], [-11.539, -2.221, 1.963], [0.0, 4.442, 1.963], [-7.693, 4.442, 1.963], [-9.616, 1.11, 1.963], [-3.846, 4.442, 1.963], [-5.77, 1.11, 1.963], [-1.923, 1.11, 4.318], [-11.539, -2.221, 4.318], [0.0, 4.442, 4.318], [-7.693, 4.442, 4.318], [-9.616, 1.11, 4.318], [-3.846, 4.442, 4.318], [-5.77, 1.11, 4.318], [0.0, 2.221, 5.104], [-9.616, -1.11, 5.104], [-11.539, 2.221, 5.104], [-5.77, -1.11, 5.104], [-7.693, 2.221, 5.104], [-1.923, 5.552, 5.104], [-3.846, 2.221, 5.104], [-1.905, 5.541, 7.444], [-5.804, -1.131, 7.445], [-13.474, -1.114, 7.467], [-3.872, 2.244, 7.469], [-7.698, 2.228, 7.472], [-9.647, -1.106, 7.473], [-11.526, 2.209, 7.481], [-3.859, -0.021, 8.127], [-13.452, 3.32, 8.24], [-1.936, 3.329, 8.243], [-7.711, -0.004, 8.23], [-9.608, 3.342, 8.28], [-11.576, -0.013, 8.31], [-5.794, 3.338, 8.312], [-3.855, -0.039, 10.433], [-13.444, 3.307, 10.593], [-1.951, 3.345, 10.595], [-7.697, -0.013, 10.575], [-9.575, 3.37, 10.653], [-5.808, 3.377, 10.702], [-11.55, -0.001, 10.718], [-1.913, 1.107, 11.28], [-5.784, 1.111, 11.325], [-9.591, 1.12, 11.355], [-11.543, -2.276, 11.46], [-0.066, 4.444, 11.466], [-3.847, 4.377, 11.508], [-7.711, 4.517, 11.56], [-3.786, -0.005, 12.742], [-12.434, -0.53, 13.31], [-1.836, 1.251, 13.641], [-9.681, 0.934, 13.667], [-5.829, 1.077, 13.687], [-0.292, 4.926, 13.784], [-11.265, -2.721, 13.777], [-3.732, 4.059, 13.93], [-7.807, -1.834, 13.954], [-5.211, -0.977, 14.925], [-9.229, 2.995, 14.872], [-6.44, 3.059, 14.885], [-3.921, 1.852, 14.934], [-13.396, -2.801, 14.878], [-11.634, 1.713, 14.872], [-7.674, 0.395, 14.96], [-1.448, 3.186, 14.932], [-10.092, -1.016, 14.96], [-2.323, 5.832, 14.95], [-12.505, -0.554, 15.924], [-11.22, 3.603, 16.25], [-0.348, 5.251, 16.242], [-9.91, 0.934, 16.295], [-1.695, 1.26, 16.29], [-2.812, 4.173, 16.527], [-3.885, 0.165, 16.559], [-5.062, 3.208, 16.584], [-8.784, -2.047, 16.553], [-7.737, 2.061, 16.569], [-6.563, -1.015, 16.641], [-5.809, 1.095, 17.568], [-11.92, 1.423, 17.679], [-13.159, -2.566, 17.669], [-10.78, -1.214, 17.698], [-0.828, 3.399, 17.704], [-3.292, 2.207, 17.734], [-8.322, -0.023, 17.753], [-2.075, -0.56, 17.786], [-4.581, 5.029, 17.838], [-9.536, 2.733, 17.818], [-7.02, 3.816, 17.876], [-1.506, 1.488, 19.15], [-0.238, 5.417, 19.115], [-12.536, -0.604, 19.137], [-3.977, 0.36, 19.138], [-2.723, 4.182, 19.145], [-6.448, -0.778, 19.127], [-5.16, 2.999, 19.121], [-8.886, -1.99, 19.128], [-7.651, 1.836, 19.136], [-11.378, 3.401, 19.107], [-10.125, 0.675, 19.145], [-2.113, -0.493, 20.503], [-0.897, 3.47, 20.543], [-13.157, -2.571, 20.462], [-4.614, 5.093, 20.546], [-3.362, 2.3, 20.523], [-7.032, 3.839, 20.587], [-5.829, 1.132, 20.506], [-9.488, 2.623, 20.554], [-8.272, -0.104, 20.551], [-11.915, 1.373, 20.504], [-10.701, -1.353, 20.501], [-1.565, 1.606, 21.928], [-0.271, 5.377, 21.927], [-12.538, -0.562, 21.918], [-3.998, 0.419, 21.901], [-2.748, 4.24, 21.909], [-6.489, -0.817, 21.934], [-5.22, 3.116, 21.899], [-8.81, -2.13, 21.948], [-7.651, 1.871, 21.917], [-11.3, 3.259, 21.927], [-10.061, 0.598, 21.907]]}}, {"contact_face": "(111)", "contact_strains_percent": [-3.3, -3.3], "area_angstrom2": 38.4, "formula": "Be19Pd25Si42", "electron_barrier_eV": 0.74, "hole_barrier_eV": 0.38, "interface_energy_J_per_m2": 0.24, "rough_electron_barriers_at_the_semiconductors_upper_and_lower_faces_from_the_field_in_its_middle_eV": [0.69, 0.79], "k_mesh": [6, 6, 1], "largest_force_eV_per_angstrom": 0.083, "relaxation_settled": true, "thickest_mixed_layer_angstrom": 0.7, "contact_atoms": 44, "contact_atoms_over_3.6_angstrom_from_the_semiconductors": 27, "structure_from_the_learned_potential": {"lattice_angstrom": [[0.0, 6.662, 0.0], [-5.77, -3.331, 0.0], [1.912, -1.101, 34.844]], "species": ["Be", "Be", "Be", "Pd", "Pd", "Pd", "Be", "Be", "Pd", "Pd", "Pd", "Si", "Si", "Si", "Si", "Si", "Si", "Si", "Si", "Si", "Si", "Si", "Si", "Si", "Si", "Si", "Si", "Si", "Si", "Si", "Si", "Si", "Si", "Si", "Si", "Si", "Si", "Si", "Si", "Si", "Si", "Si", "Si", "Si", "Si", "Si", "Si", "Si", "Si", "Si", "Pd", "Si", "Si", "Si", "Pd", "Pd", "Pd", "Be", "Be", "Pd", "Pd", "Pd", "Be", "Be", "Be", "Pd", "Pd", "Pd", "Be", "Be", "Be", "Pd", "Pd", "Pd", "Be", "Be", "Be", "Pd", "Pd", "Pd", "Be", "Be", "Be", "Pd", "Pd", "Pd"], "cartesian_positions_angstrom": [[-3.874, -2.197, -13.978], [-5.765, 1.074, -13.977], [-1.882, 1.133, -13.976], [-2.003, 3.384, -13.21], [-3.754, 0.052, -13.21], [-5.761, 3.237, -13.21], [-3.839, 2.226, -11.948], [-1.914, 5.556, -11.954], [-4.126, -2.051, -11.485], [-5.763, 0.781, -11.487], [-1.629, 1.282, -11.486], [-3.573, 0.157, -10.612], [-5.764, 3.03, -10.611], [-2.176, 3.491, -10.61], [-3.819, 0.012, -8.259], [-5.765, 3.304, -8.257], [-1.94, 3.343, -8.256], [-5.764, 1.094, -7.464], [-1.906, 1.116, -7.465], [-3.855, 4.448, -7.465], [-1.923, 1.11, -5.104], [-3.846, -2.221, -5.104], [0.0, 4.442, -5.104], [0.0, 2.221, -4.318], [-1.923, -1.11, -4.318], [-3.846, 2.221, -4.318], [0.0, 2.221, -1.963], [-1.923, -1.11, -1.963], [-3.846, 2.221, -1.963], [-3.846, 0.0, -1.178], [0.0, 6.662, -1.178], [-1.923, 3.331, -1.178], [-3.846, 0.0, 1.178], [0.0, 6.662, 1.178], [-1.923, 3.331, 1.178], [-1.923, 1.11, 1.963], [-3.846, -2.221, 1.963], [0.0, 4.442, 1.963], [-1.923, 1.11, 4.318], [-3.846, -2.221, 4.318], [0.0, 4.442, 4.318], [0.0, 2.221, 5.104], [-1.923, -1.11, 5.104], [-3.846, 2.221, 5.104], [-3.86, 2.204, 7.464], [-0.019, 2.236, 7.463], [-1.91, -1.104, 7.464], [-3.841, -0.03, 8.283], [-1.967, 3.337, 8.285], [-5.755, -3.302, 8.286], [-1.932, 1.129, 10.008], [-3.749, -0.263, 10.676], [-5.592, -3.09, 10.68], [-2.228, 3.395, 10.68], [-1.665, 5.473, 11.642], [-4.073, 2.049, 11.641], [-0.058, 2.512, 11.641], [-3.854, -2.207, 12.15], [-1.931, 1.125, 12.438], [-2.022, 3.349, 13.348], [-3.81, -0.069, 13.348], [-5.726, -3.239, 13.349], [-0.035, 2.257, 14.13], [-1.896, -1.085, 14.131], [-3.859, 2.199, 14.131], [-1.93, 1.124, 14.993], [-3.852, -2.208, 15.038], [-0.005, 4.455, 14.954], [0.001, 0.009, 15.807], [-1.929, 3.352, 15.806], [-3.859, 0.009, 15.806], [-3.85, 2.222, 16.665], [-0.016, 2.239, 16.664], [-1.919, -1.089, 16.664], [-1.928, 1.123, 17.509], [-3.851, -2.208, 17.509], [-0.005, 4.454, 17.474], [0.008, 0.016, 18.326], [-1.935, 3.354, 18.326], [-3.855, 0.001, 18.326], [-3.848, 2.231, 19.19], [-0.007, 2.233, 19.19], [-1.926, -1.095, 19.19], [-1.927, 1.123, 19.972], [-3.851, -2.207, 20.037], [-0.003, 4.455, 19.972]]}, "structure_relaxed_in_r2scan": {"lattice_angstrom": [[0.0, 6.662, 0.0], [-5.77, -3.331, 0.0], [1.924, -1.11, 34.797]], "species": ["Be", "Be", "Be", "Pd", "Pd", "Pd", "Be", "Be", "Pd", "Pd", "Pd", "Si", "Si", "Si", "Si", "Si", "Si", "Si", "Si", "Si", "Si", "Si", "Si", "Si", "Si", "Si", "Si", "Si", "Si", "Si", "Si", "Si", "Si", "Si", "Si", "Si", "Si", "Si", "Si", "Si", "Si", "Si", "Si", "Si", "Si", "Si", "Si", "Si", "Si", "Si", "Pd", "Si", "Si", "Si", "Pd", "Pd", "Pd", "Be", "Be", "Pd", "Pd", "Pd", "Be", "Be", "Be", "Pd", "Pd", "Pd", "Be", "Be", "Be", "Pd", "Pd", "Pd", "Be", "Be", "Be", "Pd", "Pd", "Pd", "Be", "Be", "Be", "Pd", "Pd", "Pd"], "cartesian_positions_angstrom": [[-3.884, -2.188, -13.96], [-5.764, 1.086, -13.935], [-1.897, 1.13, -13.938], [-2.004, 3.386, -13.194], [-3.786, 0.04, -13.198], [-5.767, 3.268, -13.199], [-3.841, 2.207, -11.96], [-1.898, 5.558, -11.959], [-4.065, -2.088, -11.513], [-5.763, 0.828, -11.487], [-1.672, 1.253, -11.492], [-3.589, 0.126, -10.606], [-5.746, 3.057, -10.604], [-2.155, 3.468, -10.597], [-3.835, 0.014, -8.256], [-5.776, 3.318, -8.254], [-1.947, 3.347, -8.246], [-5.77, 1.105, -7.468], [-1.918, 1.116, -7.467], [-3.859, 4.451, -7.464], [-1.923, 1.11, -5.104], [-3.846, -2.221, -5.104], [0.0, 4.442, -5.104], [0.0, 2.221, -4.318], [-1.923, -1.11, -4.318], [-3.846, 2.221, -4.318], [0.0, 2.221, -1.963], [-1.923, -1.11, -1.963], [-3.846, 2.221, -1.963], [-3.846, 0.0, -1.178], [0.0, 6.662, -1.178], [-1.923, 3.331, -1.178], [-3.846, 0.0, 1.178], [0.0, 6.662, 1.178], [-1.923, 3.331, 1.178], [-1.923, 1.11, 1.963], [-3.846, -2.221, 1.963], [0.0, 4.442, 1.963], [-1.923, 1.11, 4.318], [-3.846, -2.221, 4.318], [0.0, 4.442, 4.318], [0.0, 2.221, 5.104], [-1.923, -1.11, 5.104], [-3.846, 2.221, 5.104], [-3.853, 2.211, 7.467], [-0.023, 2.235, 7.47], [-1.917, -1.096, 7.47], [-3.85, -0.027, 8.285], [-1.958, 3.349, 8.288], [-5.747, -3.31, 8.29], [-1.939, 1.133, 9.964], [-3.776, -0.202, 10.688], [-5.64, -3.162, 10.69], [-2.16, 3.399, 10.691], [-1.755, 5.498, 11.681], [-4.005, 2.106, 11.653], [-0.033, 2.428, 11.658], [-3.87, -2.206, 12.213], [-1.91, 1.134, 12.436], [-1.984, 3.347, 13.353], [-3.801, -0.042, 13.352], [-5.73, -3.281, 13.348], [-0.03, 2.252, 14.105], [-1.892, -1.102, 14.142], [-3.837, 2.206, 14.134], [-1.915, 1.121, 14.996], [-3.864, -2.208, 15.025], [0.016, 4.444, 14.987], [0.004, -0.004, 15.801], [-1.926, 3.354, 15.765], [-3.838, 0.006, 15.804], [-3.836, 2.224, 16.666], [-0.011, 2.234, 16.67], [-1.915, -1.102, 16.658], [-1.92, 1.117, 17.495], [-3.852, -2.207, 17.5], [0.007, 4.446, 17.472], [0.013, 0.008, 18.303], [-1.935, 3.354, 18.311], [-3.844, -0.004, 18.304], [-3.835, 2.228, 19.186], [-0.012, 2.236, 19.171], [-1.919, -1.107, 19.192], [-1.918, 1.113, 19.949], [-3.864, -2.204, 20.0], [0.009, 4.45, 19.948]]}}, {"contact_face": "(111)", "contact_strains_percent": [-3.3, -3.3], "area_angstrom2": 38.4, "formula": "Be21Pd28Si42", "electron_barrier_eV": 0.34, "hole_barrier_eV": 0.78, "interface_energy_J_per_m2": 0.42, "depth_of_the_deepest_atom_whose_bonding_differs_from_the_bulks_angstrom": 3.9, "k_mesh": [6, 6, 1], "largest_force_eV_per_angstrom": 0.099, "relaxation_settled": true, "thickest_mixed_layer_angstrom": 1.0, "contact_atoms": 49, "contact_atoms_over_3.6_angstrom_from_the_semiconductors": 27, "structure_from_the_learned_potential": {"lattice_angstrom": [[0.0, 6.662, 0.0], [-5.77, -3.331, 0.0], [-1.93, 0.701, 35.411]], "species": ["Be", "Be", "Be", "Pd", "Pd", "Pd", "Be", "Be", "Be", "Pd", "Pd", "Pd", "Si", "Si", "Si", "Pd", "Pd", "Si", "Si", "Si", "Si", "Si", "Si", "Si", "Si", "Si", "Si", "Si", "Si", "Si", "Si", "Si", "Si", "Si", "Si", "Si", "Si", "Si", "Si", "Si", "Si", "Si", "Si", "Si", "Si", "Si", "Si", "Si", "Si", "Si", "Si", "Si", "Si", "Pd", "Pd", "Si", "Si", "Si", "Pd", "Pd", "Pd", "Be", "Be", "Be", "Pd", "Pd", "Pd", "Be", "Be", "Be", "Pd", "Pd", "Pd", "Be", "Be", "Be", "Pd", "Pd", "Pd", "Be", "Be", "Be", "Pd", "Pd", "Pd", "Be", "Be", "Be", "Pd", "Pd", "Pd"], "cartesian_positions_angstrom": [[-3.47, 2.35, -14.313], [-5.465, -0.85, -14.31], [-1.482, 5.802, -14.304], [-3.476, 0.086, -13.5], [-1.662, 3.602, -13.5], [-5.279, 3.612, -13.455], [-1.514, 1.317, -12.824], [-5.383, 1.355, -12.835], [-3.486, 4.646, -12.102], [-5.512, -0.731, -11.764], [-1.478, -0.859, -11.776], [-3.388, 2.248, -11.764], [-5.236, 3.635, -10.883], [-1.752, 3.661, -10.637], [-3.471, -0.02, -10.637], [-5.353, 1.419, -9.949], [-1.443, 1.309, -9.951], [-0.022, 6.649, -8.316], [-1.993, 3.324, -8.266], [-3.888, -0.059, -8.264], [-1.996, 1.072, -7.467], [-0.07, 4.397, -7.467], [-3.912, 4.401, -7.462], [-1.923, 1.11, -5.104], [-3.846, -2.221, -5.104], [0.0, 4.442, -5.104], [0.0, 2.221, -4.318], [-1.923, -1.11, -4.318], [-3.846, 2.221, -4.318], [0.0, 2.221, -1.963], [-1.923, -1.11, -1.963], [-3.846, 2.221, -1.963], [-3.846, 0.0, -1.178], [0.0, 6.662, -1.178], [-1.923, 3.331, -1.178], [-3.846, 0.0, 1.178], [0.0, 6.662, 1.178], [-1.923, 3.331, 1.178], [-1.923, 1.11, 1.963], [-3.846, -2.221, 1.963], [0.0, 4.442, 1.963], [-1.923, 1.11, 4.318], [-3.846, -2.221, 4.318], [0.0, 4.442, 4.318], [0.0, 2.221, 5.104], [-1.923, -1.11, 5.104], [-3.846, 2.221, 5.104], [-0.093, 2.267, 7.467], [-2.009, -1.067, 7.46], [-3.938, 2.271, 7.468], [-0.093, 0.016, 8.26], [-1.984, 3.395, 8.271], [-3.886, 0.02, 8.317], [-5.308, -1.295, 9.943], [-3.435, 1.924, 9.939], [-5.612, 3.017, 10.626], [-1.565, 3.365, 10.647], [-3.33, -0.29, 10.88], [-3.615, 4.076, 11.759], [-5.336, 0.884, 11.766], [-1.472, 1.093, 11.762], [-1.581, 5.363, 12.091], [-3.469, 1.991, 12.826], [-5.376, -1.297, 12.83], [-3.367, -0.266, 13.452], [-1.566, 3.268, 13.491], [-5.523, 3.072, 13.505], [-5.34, 0.872, 14.301], [-1.556, 1.002, 14.302], [-3.558, 4.198, 14.308], [-3.486, 2.017, 15.186], [-1.578, 5.361, 15.231], [-5.406, -1.302, 15.186], [-1.572, 3.16, 16.004], [-5.429, 3.117, 16.004], [-3.468, -0.203, 16.03], [-5.398, 0.895, 16.866], [-3.517, 4.238, 16.871], [-1.554, 0.941, 16.867], [-3.486, 2.02, 17.705], [-1.568, 5.359, 17.649], [-5.412, -1.307, 17.759], [-1.58, 3.158, 18.54], [-5.419, 3.106, 18.54], [-3.465, -0.194, 18.547], [-5.403, 0.89, 19.404], [-3.509, 4.249, 19.403], [-1.547, 0.929, 19.379], [-3.477, 2.02, 20.225], [-1.561, 5.361, 20.223], [-5.418, -1.315, 20.18]]}, "structure_relaxed_in_r2scan": {"lattice_angstrom": [[0.0, 6.662, 0.0], [-5.77, -3.331, 0.0], [-1.945, 0.737, 35.38]], "species": ["Be", "Be", "Be", "Pd", "Pd", "Pd", "Be", "Be", "Be", "Pd", "Pd", "Pd", "Si", "Si", "Si", "Pd", "Pd", "Si", "Si", "Si", "Si", "Si", "Si", "Si", "Si", "Si", "Si", "Si", "Si", "Si", "Si", "Si", "Si", "Si", "Si", "Si", "Si", "Si", "Si", "Si", "Si", "Si", "Si", "Si", "Si", "Si", "Si", "Si", "Si", "Si", "Si", "Si", "Si", "Pd", "Pd", "Si", "Si", "Si", "Pd", "Pd", "Pd", "Be", "Be", "Be", "Pd", "Pd", "Pd", "Be", "Be", "Be", "Pd", "Pd", "Pd", "Be", "Be", "Be", "Pd", "Pd", "Pd", "Be", "Be", "Be", "Pd", "Pd", "Pd", "Be", "Be", "Be", "Pd", "Pd", "Pd"], "cartesian_positions_angstrom": [[-3.462, 2.36, -14.311], [-5.471, -0.873, -14.289], [-1.518, 5.763, -14.322], [-3.478, 0.108, -13.493], [-1.626, 3.57, -13.512], [-5.327, 3.556, -13.456], [-1.49, 1.291, -12.776], [-5.384, 1.362, -12.738], [-3.54, 4.64, -12.239], [-5.492, -0.744, -11.772], [-1.56, -0.906, -11.775], [-3.361, 2.282, -11.772], [-5.264, 3.61, -10.928], [-1.734, 3.641, -10.62], [-3.484, 0.011, -10.633], [-5.361, 1.464, -9.932], [-1.415, 1.29, -9.936], [-0.037, 6.654, -8.276], [-2.016, 3.328, -8.258], [-3.905, -0.049, -8.264], [-2.012, 1.073, -7.462], [-0.091, 4.398, -7.462], [-3.922, 4.409, -7.466], [-1.923, 1.11, -5.104], [-3.846, -2.221, -5.104], [0.0, 4.442, -5.104], [0.0, 2.221, -4.318], [-1.923, -1.11, -4.318], [-3.846, 2.221, -4.318], [0.0, 2.221, -1.963], [-1.923, -1.11, -1.963], [-3.846, 2.221, -1.963], [-3.846, 0.0, -1.178], [0.0, 6.662, -1.178], [-1.923, 3.331, -1.178], [-3.846, 0.0, 1.178], [0.0, 6.662, 1.178], [-1.923, 3.331, 1.178], [-1.923, 1.11, 1.963], [-3.846, -2.221, 1.963], [0.0, 4.442, 1.963], [-1.923, 1.11, 4.318], [-3.846, -2.221, 4.318], [0.0, 4.442, 4.318], [0.0, 2.221, 5.104], [-1.923, -1.11, 5.104], [-3.846, 2.221, 5.104], [-0.087, 2.265, 7.465], [-1.99, -1.075, 7.465], [-3.93, 2.274, 7.464], [-0.078, 0.008, 8.268], [-1.97, 3.392, 8.273], [-3.867, 0.013, 8.268], [-5.239, -1.278, 9.921], [-3.418, 1.856, 9.914], [-5.558, 3.034, 10.628], [-1.551, 3.315, 10.64], [-3.335, -0.287, 10.95], [-3.557, 4.077, 11.765], [-5.387, 0.911, 11.775], [-1.446, 1.055, 11.77], [-1.578, 5.366, 12.219], [-3.468, 1.966, 12.762], [-5.362, -1.282, 12.762], [-3.426, -0.238, 13.478], [-1.581, 3.221, 13.5], [-5.476, 3.106, 13.508], [-5.361, 0.887, 14.281], [-1.569, 0.964, 14.298], [-3.543, 4.226, 14.327], [-3.498, 2.028, 15.179], [-1.571, 5.361, 15.201], [-5.442, -1.292, 15.176], [-1.593, 3.159, 16.005], [-5.434, 3.134, 15.993], [-3.487, -0.2, 15.991], [-5.412, 0.907, 16.856], [-3.531, 4.257, 16.855], [-1.583, 0.931, 16.861], [-3.502, 2.027, 17.688], [-1.587, 5.365, 17.654], [-5.434, -1.296, 17.728], [-1.604, 3.165, 18.523], [-5.437, 3.128, 18.526], [-3.496, -0.196, 18.542], [-5.418, 0.903, 19.379], [-3.527, 4.266, 19.408], [-1.582, 0.933, 19.358], [-3.502, 2.036, 20.208], [-1.567, 5.37, 20.214], [-5.461, -1.298, 20.187]]}}], "notes_on_the_results": {"notes": ["the search could add or remove atoms at the chemical potentials given, as if from a reservoir, and the interface energy includes what that gained; had the two crystals been their only source, with pure elements left over, the same cells would give 1.16 J/m², or less if those elements reacted in turn"]}, "run_times": ["structure search with the learned potential PET-MAD, 5 runs (86 to 235 atoms): 511 to 1,425 s each on 16 vCPUs (AMD EPYC).", "r²SCAN relaxation in our DFT code, 4 runs (86 to 213 atoms): 45 to 220 s each on 16 vCPUs (AMD EPYC, Intel Xeon).", "r²SCAN single point in our DFT code (190 atoms): 1,243 s on 16 vCPUs (AMD EPYC).", "r²SCAN single point in our DFT code, 3 runs (86 to 213 atoms): 84 to 180 s each on 16 vCPUs (AMD EPYC)."]}